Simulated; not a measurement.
{"formula": "Cu3NiO(PO4)2", "space_group": "P2_1/c", "property": "vacancy", "of": {"defect": "Cu vacancy", "site": ["Cu", "4e", 0.2592, 0.1883, 0.2515], "charge": 0}, "method": {"name": "r²SCAN+U (U = 2.4 eV on Ni) supercell, relaxed in a fixed cell", "program": "dft", "known_error": ""}, "notes": ["It is in an antiferromagnetic supercell of 120 atoms that repeats every 9.8 Å.", "In the compound the chemical potential of Cu is at most its element's, and wherever it is lower, the vacancy costs less by as much.", "Only the neutral defect was calculated, though in a crystal with a gap a charged one may cost less.", "An element's sites are numbered in the order in which the structure lists them.", "The remaining notes are on the crystal's structure and ground state.", "r²SCAN binds monovalent Cu in oxides too weakly against divalent Cu and the metal, by about 0.1 eV for each Cu atom in our test against measurement. So it makes Cu₂O unstable against CuO and Cu, though the real one is stable.", "r²SCAN+U can choose the wrong magnetic order, or give one to a crystal that really has none."], "caution": "Some of these results are doubtful; see the notes after them.", "structure": {"cell": {"a": 8.204, "b": 9.85, "c": 9.764, "beta": 126.4}, "sites": [["Cu", "4e", 0.0761, 0.0495, 0.4006], ["Cu", "4e", 0.2592, 0.1883, 0.2515], ["Cu", "4e", 0.4211, 0.6077, 0.876], ["Ni", "4e", 0.2684, 0.6456, 0.5018], ["P", "4e", 0.0323, 0.1573, 0.8638], ["P", "4e", 0.389, 0.5981, 0.2474], ["O", "4e", 0.0033, 0.7527, 0.2841], ["O", "4e", 0.1076, 0.0181, 0.8519], ["O", "4e", 0.1642, 0.5617, 0.1089], ["O", "4e", 0.1664, 0.636, 0.6548], ["O", "4e", 0.1792, 0.2354, 0.0291], ["O", "4e", 0.3201, 0.0618, 0.4212], ["O", "4e", 0.4146, 0.6784, 0.3943], ["O", "4e", 0.4499, 0.6911, 0.1551], ["O", "4e", 0.486, 0.5307, 0.6958]], "relaxed_in": "r²SCAN+U (U = 2.4 eV on Ni)", "starting_structure": "a calculated one from the Materials Project"}, "values": {"formation_energy_with_its_atom_put_in_its_element_eV": 3.11, "element_as": "fcc Cu (space group Fm-3m)", "change_of_net_moment_muB": null}, "ground_state": {"method": "r²SCAN+U", "program": "dft", "energy_above_hull_meV_per_atom": 5, "magnetic_order": "antiferromagnetic"}, "notes_on_the_results": {"notes": ["Of the sites that DFT relaxed, the cheapest is Cu2.", "Relaxing moves the nearest atoms: 4 O by 0.13 to 0.24 Å outwards.", "It has a net moment of 0.21 μB. This cell's electrons don't divide between the spins in whole numbers, as a lone defect's would, so its moment is unsure. The crystal's gap in r²SCAN+U is 1.16 eV, and the vacancy leaves 2.0 empty states about 0.1 eV above the valence band.", "If Cu's charge in the crystal is +2, as was assumed, its vacancy leaves two holes. A U can hold them on single atoms, so relaxations were started with them on chosen atoms, and with none chosen. In the lowest, no single atom with a U takes up much of them. Every start ended in that state. No start put a lone hole on a single anion. Other placements may be lower.", "A learned potential (PET-OMat) gave DFT its first guesses, and found no other low minimum by pushing the atoms around this vacancy. Two further starting structures for DFT, on one of the sites, had a new bond between two of the vacancy's anions. Those gave no clearly lower form. Also relaxed: Cu1, 0.07 eV higher (its largest move is O's 0.30 Å); Cu3, 0.32 eV higher (its largest move is O's 0.29 Å); Cu2 from a starting structure with bonded anions, 1.19 eV higher (its largest move is O's 1.16 Å and its shortest new contact is O–O at 1.48 Å).", "The remaining notes are on the crystal's structure and ground state.", "The crystal has moments on Cu, which has no U, and in our tests on such compounds the gap in r²SCAN+U was typically a third of HSE06's."]}, "run_times": {"this_property": ["The learned potential PET-OMat, relaxations of a supercell with a vacancy (119 atoms, 3 defect positions): 3.0 min on 16 vCPUs (Intel Xeon).", "r²SCAN+U relaxation in a fixed cell, 16 runs (4 k-points, spin-polarised): from 97 s (119 atoms, 6 steps) to 2.8 min (119 atoms, 11 steps) on 16 vCPUs (AMD EPYC), summing to 35 min.", "r²SCAN+U single point, 4 runs (spin-polarised): from 22 s (60 atoms, 8 k-points) to 5.2 min (119 atoms, 18 k-points) on 16 vCPUs (AMD EPYC), summing to 9.6 min.", "Together these used 13 vCPU-hours.", "Its runs, timed or not, include those on the perfect crystal, but not any shared ones behind its element's energy."]}}